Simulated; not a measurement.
{"formula": "BiInS2", "space_group": "P3m1", "property": "relaxed structure and formation energy", "method": {"name": "r²SCAN+rVV10", "program": "dft", "known_error": "On layered crystals in our tests, it missed measured formation enthalpies by 0.08 eV per atom and volumes by 1.9% on average. Its competing phases and elements may have used any of our builds. Put on one zero, their energies agreed within 0.13 meV per atom in nine of ten, but about one magnetic run in fifty ended in another state."}, "notes": ["A learned potential took the relaxation's first steps, and DFT finished it. No distortion of lower symmetry was looked for, except any that an order of spins or orbitals brings, so the crystal may be unstable against one.", "The values with spin–orbit coupling rest on a further run, with no atom moved. All the others leave it out.", "The hull is built from a list of measured and predicted phases of these elements, in the same method. Most of those were relaxed by a learned potential and then loosely by DFT, which in a few left the potential's cell as it was.", "Without spin–orbit coupling, which lowers free atoms of Tl, Pb, Bi and Po, the cohesive energy is too high.", "The states at the Fermi level are averaged over about 0.1 eV.", "A label such as S1 counts that element's sites, in the structure's order.", "The formation energy is relative to rhombohedral Bi, fcc In and orthorhombic S₈."], "caution": "Some of these results are doubtful; see the notes after them.", "values": {"formation_energy_eV_per_atom": -0.523, "energy_above_hull_meV_per_atom": 58, "cohesive_energy_eV_per_atom": 3.36, "band_gap_eV": 0.0, "states_at_fermi_level_per_eV_per_atom": 0.15, "unenhanced_sommerfeld_coefficient_mJ_per_K2_per_mol_of_atoms": 0.35, "density_g_per_cm3": 6.52, "volume_Å3_per_atom": 24.71, "magnetic_order": "none", "formation_energy_with_spin_orbit_eV_per_atom": -0.52, "band_gap_with_spin_orbit_eV": 0.0, "states_at_fermi_level_with_spin_orbit_per_eV_per_atom": 0.17, "dimensions_of_bonding": 2, "is_polar": true, "nearest_neighbours_Å": {"In–S": 2.56, "Bi–S": 2.57}, "neighbours": {"Bi": "1 S at 2.57 Å [3 more S at 3.50 Å]", "In": "6 S (3 at 2.56 and 3 at 2.64 Å) [InS₆ octahedron]", "S1": "1 Bi at 2.57 Å and 3 In at 2.64 Å", "S2": "3 In at 2.56 Å"}, "shortest_distances_of_other_pairs_Å": {"Bi–Bi": 3.71, "In–In": 3.71}, "lowest_mixture_of_other_formulas": [{"formula": "Bi3In4S10", "space_group": "P1", "share_of_atoms": 0.531, "formation_energy_eV_per_atom": -0.64, "structure_is_from": "the Materials Project"}, {"formula": "In2S3", "space_group": "I4_1/amd", "share_of_atoms": 0.312, "formation_energy_eV_per_atom": -0.772, "structure_is_from": "the Materials Project"}, {"formula": "Bi", "share_of_atoms": 0.156}], "energy_above_that_mixture_meV_per_atom": 58}, "structure": {"cell": {"a": 3.711, "c": 8.286}, "sites": [["Bi", "1a", 0, 0, 0], ["In", "1b", "1/3", "2/3", 0.4964], ["S", "1a", 0, 0, 0.3101], ["S", "1c", "2/3", "1/3", 0.6662]], "relaxed_in": "r²SCAN+rVV10", "before_relaxation": {"source": "a calculated one from the Alexandria database", "space_group": "P3m1", "cell": {"a": 3.761, "c": 8.373}, "sites": [["Bi", "1a", 0, 0, 0], ["In", "1b", "1/3", "2/3", 0.4956], ["S", "1a", 0, 0, 0.3093], ["S", "1c", "2/3", "1/3", 0.6642]]}}, "notes_on_the_results": {"notes": ["In a separate calculation of its elastic constants at 0 K, a strain lowered the structure's energy, so it came out mechanically unstable. These values are for it undistorted.", "Through its 6 S, In shares edges with 6 In. That count leaves out Bi.", "The strongest bonds, judged by their lengths, form layers, and the shortest contact between those is Bi–S at 3.50 Å.", "Another structure of this formula, one from Alexandria in space group P2_1/m, lies 28 meV per atom below the crystal. That structure has a formation energy of −0.552 eV per atom and 26.4 Å³ per atom, and is listed with 8 atoms in its primitive cell. On its own mesh of k-points, that structure's gap is zero in r²SCAN+rVV10.", "No moments survive from a start with parallel spins. The first, coarse run had moments, which died in the relaxation."]}, "run_times": {"relaxation_and_ground_state": ["The learned potential PET-MAD, first guess at the structure, which DFT may not use (4 atoms): 14 s on 4 vCPUs (AMD EPYC).", "r²SCAN+rVV10 single point, 3 runs (4 atoms): from 8 s (108 k-points, spin-polarised) to 10 s (450 k-points, spin-polarised, light settings) on 4 vCPUs (AMD EPYC), summing to 26 s.", "r²SCAN+rVV10 relaxation, 3 runs (4 atoms): from 8 s (450 k-points, spin-polarised, 7 steps) to 13 s (2,592 k-points, 4 steps) on 16 vCPUs (AMD EPYC), summing to 33 s.", "r²SCAN+rVV10 single point with band energies (4 atoms, 540 k-points, bands at 240 k-points): 17 s on 4 vCPUs (AMD EPYC).", "r²SCAN+rVV10 single point with density of states (4 atoms, 1,701 k-points): 10 s on 16 vCPUs (AMD EPYC).", "r²SCAN+rVV10+SOC single point with density of states (4 atoms, 1,701 k-points): 18 s on 16 vCPUs (AMD EPYC).", "Together these used 20 vCPU-minutes."]}}